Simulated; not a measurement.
{"formula": "Ca3YbSb3", "space_group": "Cc", "property": "a calculation that gave no result", "of": {"calculation": "a Mössbauer calculation", "settings": {"element": "Sb"}}, "method": {"name": "a Mössbauer calculation, for the crystal as relaxed in r²SCAN+rVV10", "program": "dft"}, "notes": ["The remaining notes are on the crystal's structure and ground state.", "r²SCAN binds trivalent Yb too weakly, by about 0.6 eV for each Yb atom beyond its usual error, and divalent YbCl₂ by 0.4, in our tests against measurement. It also puts Yb's filled 4f levels too high, which narrows the gap of a compound of divalent Yb or closes it.", "r²SCAN+rVV10 can give a metal moments that are too large, or that the real one lacks, and can choose the wrong order."], "caution": "The crystal's structure or ground state is in some doubt; see the notes after the results.", "structure": {"cell": {"a": 9.373, "b": 13.204, "c": 8.121, "beta": 125.19}, "sites": [["Ca", "4a", 0, 0.0009, 0], ["Ca", "4a", 0.1, 0.249, 0.2084], ["Ca", "4a", 0.3177, 0.1772, 0.8479], ["Yb", "4a", 0.0725, 0.4244, 0.8522], ["Sb", "4a", 0.2441, 0.3793, 0.6021], ["Sb", "4a", 0.3176, 0.0605, 0.481], ["Sb", "4a", 0.4302, 0.3104, 0.2233]], "relaxed_in": "r²SCAN+rVV10", "starting_structure": "a guess, made by putting other elements into another crystal's structure, and relaxing or resizing it with learned potentials"}, "ground_state": {"method": "r²SCAN+rVV10", "program": "dft", "energy_above_hull_meV_per_atom": 3, "magnetic_order": "antiferromagnetic", "kind_of_order_is_decided_in_this_method": false}, "notes_on_the_results": {"notes": ["It was stopped before it finished.", "The remaining notes are on the crystal's structure and ground state.", "The magnetic order is undecided, since the lowest states are too close to rank with confidence."]}, "run_times": {"this_calculation": ["r²SCAN+rVV10 single point with electric field gradients, with its SCF unconverged, 6 runs (28 atoms, spin-polarised): from 43 min (75 k-points) to 2.9 h (140 k-points) on 16 vCPUs (Intel Xeon), summing to 9.1 h.", "r²SCAN+rVV10 single point with electric field gradients, 2 runs (28 atoms, spin-polarised): 94 min (75 k-points) and 3.5 h (140 k-points) on 32 vCPUs (Intel Xeon).", "r²SCAN+rVV10 single point with electric field gradients, unfinished (28 atoms, 75 k-points, spin-polarised): 5.0 h on 32 vCPUs (Intel Xeon).", "Together these used 470 vCPU-hours."]}}